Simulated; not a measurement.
{"formula": "C20H17ClN2O4", "space_group": "P1", "property": "band gap", "method": {"name": "HSE06, without phonons or spin–orbit coupling, but for the values that name the coupling", "program": "dft", "known_error": "In our tests on crystals of molecules or rare-gas atoms, HSE06's gap was 2 to 4.6 eV narrower than our G₀W₀'s and 3.8 narrower than one measured band gap, though 0.3 above one edge of absorption."}, "notes": ["HSE06's band edges were sought on its k-mesh, at points where the ground state's bands lie at or near their edges, and where its own levels pointed to a narrower gap. So a place that symmetry doesn't fix is usually taken from those bands, and is only rough.", "Coordinates of k are in the reciprocal axes of the conventional cell."], "structure": {"cell": {"a": 5.442, "b": 8.933, "c": 9.287, "alpha": 70.06, "beta": 81.19, "gamma": 84.18}, "sites": [["C", "1a", 0, 0, 0], ["C", "1a", 0.0327, 0.3473, 0.5926], ["C", "1a", 0.1155, 0.0985, 0.1924], ["C", "1a", 0.1469, 0.0954, 0.0406], ["C", "1a", 0.2751, 0.445, 0.9745], ["C", "1a", 0.278, 0.5937, 0.1562], ["C", "1a", 0.3416, 0.183, 0.9273], ["C", "1a", 0.3708, 0.6235, 0.2743], ["C", "1a", 0.3881, 0.4728, 0.1007], ["C", "1a", 0.5767, 0.5333, 0.3373], ["C", "1a", 0.5925, 0.3823, 0.1641], ["C", "1a", 0.623, 0.3625, 0.8008], ["C", "1a", 0.669, 0.2328, 0.7465], ["C", "1a", 0.687, 0.4133, 0.2816], ["C", "1a", 0.7781, 0.4896, 0.7501], ["C", "1a", 0.7802, 0.9207, 0.2578], ["C", "1a", 0.8155, 0.9147, 0.1083], ["C", "1a", 0.8745, 0.2224, 0.6411], ["C", "1a", 0.933, 0.0105, 0.3001], ["C", "1a", 0.9845, 0.4788, 0.645], ["H", "1a", 0.0288, 0.9933, 0.8844], ["H", "1a", 0.1122, 0.5743, 0.6032], ["H", "1a", 0.086, 0.4053, 0.0156], ["H", "1a", 0.1982, 0.3429, 0.5124], ["H", "1a", 0.1186, 0.6641, 0.1065], ["H", "1a", 0.2377, 0.1651, 0.2271], ["H", "1a", 0.2619, 0.5566, 0.8783], ["H", "1a", 0.2824, 0.7169, 0.3175], ["H", "1a", 0.4764, 0.0156, 0.8166], ["H", "1a", 0.6497, 0.5563, 0.4296], ["H", "1a", 0.6779, 0.2866, 0.1233], ["H", "1a", 0.6366, 0.8545, 0.3429], ["H", "1a", 0.7005, 0.8415, 0.0764], ["H", "1a", 0.7413, 0.5918, 0.7892], ["H", "1a", 0.8468, 0.3426, 0.3301], ["H", "1a", 0.9124, 0.1195, 0.6036], ["H", "1a", 0.9096, 0.0102, 0.4181], ["O", "1a", 0.0573, 0.8456, 0.6986], ["O", "1a", 0.3666, 0.0229, 0.5437], ["O", "1a", 0.4186, 0.7465, 0.5763], ["O", "1a", 0.4484, 0.8355, 0.7853], ["N", "1a", 0.414, 0.3286, 0.9111], ["N", "1a", 0.4892, 0.1261, 0.8265], ["Cl", "1a", 0.3216, 0.8635, 0.6489]], "relaxed_in": "r²SCAN+rVV10", "starting_structure": "a measured one from the Crystallography Open Database"}, "values": {"band_gap_eV": 4.12, "gap_type": "indirect", "valence_top_at": "zone-boundary point k = (0, 0, 0.5)", "conduction_bottom_at": "near k = (0.31, 0.37, −0.28)", "least_direct_gap_eV": 4.17, "least_direct_gap_at": "zone-boundary point k = (0, 0.5, 0.5)", "band_gap_with_spin_orbit_eV": 4.12}, "ground_state": {"method": "r²SCAN+rVV10", "program": "dft", "energy_above_hull_meV_per_atom": 385, "band_gap_eV": 3.44, "magnetic_order": "none"}, "notes_on_the_results": {"notes": ["Spin–orbit coupling doesn't change the gap in r²SCAN on this structure, and so is taken not to change HSE06's.", "The remaining notes are on the crystal's structure and ground state.", "Its volume ends 8% smaller than in the measured structure from which it began. The calculation leaves out thermal and zero-point expansion."]}, "run_times": {"this_property": ["HSE06 single point with band energies (44 atoms, 18 k-points, bands at 8 k-points): 38 s on 16 vCPUs (AMD EPYC).", "r²SCAN single point, 2 runs (44 atoms): 13 s (30 k-points) and 35 s (112 k-points) on 16 vCPUs (AMD EPYC).", "r²SCAN single point with band energies, 3 runs (44 atoms, 30 k-points): from 14 s (bands at 15 k-points) to 32 s (bands at 114 k-points) on 16 vCPUs (AMD EPYC), summing to 70 s.", "r²SCAN+SOC single point with band energies (44 atoms, 30 k-points, with a search for the band edges over many further k-points): 2.1 min on 16 vCPUs (AMD EPYC).", "Together these used 75 vCPU-minutes.", "Of these, the runs added for a study of the band edges with spin–orbit coupling (methods run: r²SCAN, r²SCAN+SOC) used 65 vCPU-minutes.", "A calculation may also rest on runs that weren't added for it."]}}